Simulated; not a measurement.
{"formula": "La6PSe2S3", "space_group": "C2/m", "property": "orbital make-up of the electronic states", "method": {"name": "r²SCAN+rVV10, with Löwdin's projections of the states", "program": "our DFT code", "known_error": "In our tests on 61 crystals, our DFT code and VASP agreed within 0.05 eV on a centre and 1 point on a share nine times in ten, but another choice of orbitals often changes a share by 10 to 60% of itself, and typically moves a centre by 0.1 eV, or by 0.3 for an early metal's d and 0.7 for a metal's p."}, "notes": ["Our DFT code projects the states on free atoms' orbitals, made orthogonal by Löwdin's method, and our own script averages over energy, so counts and shares are approximate.", "A shell's centre is the mean energy of the middle 80% of its filled states, over all its element's atoms, and its marks are the means around their 10% and 90% points. Its count includes its share of the bonds, so a formally empty shell has one too.", "Energies are from the Fermi level, and states are counted down to −12 eV, or −17 for La 5d, P 3p, Se 4p and S 3p. A shell may have gaps between its marks, so its centre is a mean and needn't be a level. Weight in a distant band can pull a mark far out, and the centre too.", "Densities of states are of both spins, and are converged to about 5%, except beside narrow peaks and in dips. Those at the Fermi level are averaged over about 0.1 eV, so beside a steep edge they take in its tail.", "The rest of the states lies in shells that aren't named, such as most elements' outer s, or in no orbital, as between the atoms. Most metals' empty p shells aren't projected on, so their neighbours' counts and shares take in part of that weight.", "The d shell of La is wide enough to take in part of the neighbours' states, so its weight in the filled states and at the Fermi level can be too high.", "The f shell of La is empty in the free atom, so its count is mixed in from other states, and its weight in the filled states and at the Fermi level depends much on the projection.", "These states are calculated without spin–orbit coupling, which would split Se 4p."], "structure": {"cell": {"a": 18.384, "b": 4.219, "c": 8.442, "beta": 103.16}, "sites": [["La", "4i", 0.1623, 0, 0.5922], ["La", "4i", 0.1649, 0, 0.0733], ["La", "4i", 0.4972, 0, 0.2454], ["P", "2a", 0, 0, 0], ["Se", "4i", 0.3323, 0, 0.6645], ["S", "2c", 0, 0, 0.5], ["S", "4i", 0.3323, 0, 0.1662]], "relaxed_in": "r²SCAN+rVV10", "starting_structure": "a calculated one from the Alexandria database"}, "values": {"filled_shells": {"La 5d": {"electrons_per_atom": 2.1, "centre_eV": null, "lower_mark_eV": null, "upper_mark_eV": -0.3}, "La 4f": {"electrons_per_atom": 0.2, "centre_eV": -2.44, "lower_mark_eV": -4.8, "upper_mark_eV": -0.1}, "P 3p": {"electrons_per_atom": 3.7, "centre_eV": -2.72, "lower_mark_eV": -3.3, "upper_mark_eV": -2.5}, "Se 4p": {"electrons_per_atom": 4.5, "centre_eV": -4.32, "lower_mark_eV": -5.3, "upper_mark_eV": -3.8}, "S 3p": {"electrons_per_atom": 4.5, "centre_eV": -4.66, "lower_mark_eV": -5.3, "upper_mark_eV": -3.8}}, "states_at_the_fermi_level_per_eV_per_atom": 0.5, "mean_states_per_eV_per_atom_in_ranges_from_the_fermi_level": {"−1.5 to 0 eV": 0.27, "−0.3 to 0 eV": 0.42, "0 to 0.3 eV": 0.55, "0 to 1.5 eV": 0.9}, "shares_at_the_fermi_level_percent": {"La 5d": 72, "La 4f": 16, "S 3p": 3, "Se 4p": 2, "P 3p": 2, "the rest": 5}, "states_at_the_fermi_level_per_eV_per_atom_of_its_element": {"La 5d": 0.71, "La 4f": 0.16, "P 3p": 0.098, "Se 4p": 0.064, "S 3p": 0.053}}, "ground_state": {"method": "r²SCAN+rVV10", "program": "our DFT code", "energy_above_hull_meV_per_atom": 10, "magnetic_order": "none"}, "notes_on_the_results": {"notes": ["Part of La 5d lies far down, among the s bands, which pull its lower mark down to −9.3 eV, and can pull its centre too, which comes out at −3.33 eV, so neither is given as a value.", "Within 1.5 eV of the Fermi level the density of states, per eV and atom and averaged over about 0.1 eV, is highest (2.87) at the upper end of that range. Within 1.5 eV of the Fermi level it is lowest (0.080) at the lower end of that range."]}, "run_times": {"this_property": ["Our DFT code, r²SCAN+rVV10 single point with density of states (12 atoms, 405 k-points, 2,048-point k-mesh for the density of states): 1.9 min on 16 vCPUs (AMD EPYC)."]}}